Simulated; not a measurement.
{"formula": "BiF5", "space_group": "I4/m", "property": "large polarons", "method": {"name": "r²SCAN+rVV10, by Fröhlich's model and Feynman's solution of it, from the band masses, the Born charges and the vibrations at Γ, with the response to a field in r²SCAN", "program": "dft", "known_error": "In our tests on six simple semiconductors and halides, the electrons' coupling lay within 20% of the value that follows from measurements in five (listed by Devreese, arXiv:cond-mat/0004497) and was half of it in CuCl (whose measured phonon we took from memory), and holes, edges of d or f bands and compounds of Pb, Bi or Po weren't tested."}, "notes": ["Spin–orbit coupling is left out. Where the edge is made of the p, d or f levels of Bi, it can change a mass severalfold, and the other values change with the mass.", "Masses are in electron masses, at the polar phonons' energy from each band edge, and α is the Fröhlich coupling. The model leaves out short-range forces, which can trap a carrier whatever its α.", "Here k is in the reciprocal vectors of the cell that is given.", "The remaining notes are on the crystal's structure and ground state.", "The gap of a halide in r²SCAN+rVV10 is typically 25 to 35% too narrow, by our tests."], "caution": "Some of these results are doubtful; see the notes after them.", "structure": {"cell": {"a": 6.29, "c": 4.26}, "sites": [["Bi", "2a", 0, 0, 0], ["F", "2b", 0, 0, 0.5], ["F", "8h", 0.1019, 0.2955, 0]], "relaxed_in": "r²SCAN+rVV10", "starting_structure": "a measured one from the Crystallography Open Database"}, "values": {"electron_frohlich_coupling": 4.34, "electron_polaron_binding_meV": 166, "electron_polaron_mass_m_e": 2.7, "hole_frohlich_coupling": 14.2, "hole_polaron_binding_meV": null, "hole_polaron_mass_m_e": null, "mean_longitudinal_polar_phonon_meV": 36}, "ground_state": {"method": "r²SCAN+rVV10", "program": "dft", "energy_above_hull_meV_per_atom": 0, "magnetic_order": "none"}, "notes_on_the_results": {"notes": ["ε∞ is 2.61 and ε₀ is 7.22, and 1/ε∞ − 1/ε₀, as a mean over directions, is 0.228. The longitudinal polar modes that screen most lie between 21 and 77 meV. One mean stands for them only roughly.", "Electrons, at Γ: the conductivity mass is 0.91, and α uses ⟨√m⟩² = 0.91. Summed over the polar modes, α is 4.34, and with a mean phonon of 36 meV the length √(ħ/2mω) is 10.8 Å. The polaron is bound by 166 meV, and its mass is 2.7.", "Holes, at a point near k = (0.4, 0.58, 0): the conductivity mass is 8.7, and α uses ⟨√m⟩² = 9.5. Summed over the polar modes, α is 14.22, and with a mean phonon of 36 meV the length √(ħ/2mω) is 3.3 Å. The polaron is bound by 879 meV, and its mass is 8000. By direction and band, the masses run from about 4.9 to 16 or more, so one mass stands for them only roughly. The polaron's binding and mass count as no value, since so strongly coupled a carrier may well trap itself and hop, which a large polaron's model doesn't describe.", "The remaining notes are on the crystal's structure and ground state.", "Its volume ends 8% smaller than in the measured structure from which it began. The calculation leaves out thermal and zero-point expansion.", "Learned potentials relaxed some other structures of this formula and put them higher, and DFT didn't calculate them, so one may still be lower."]}, "run_times": {"this_property": ["r²SCAN+rVV10 finite-difference Γ-point phonons with their ground state (6 atoms, 108 k-points): 11 s on 16 vCPUs (AMD EPYC).", "r²SCAN DFPT permittivity and Born charges with their ground state (6 atoms, 108 k-points, further k-points of its own for the field's response): 13 s on 4 vCPUs (AMD EPYC).", "r²SCAN+rVV10 single point with band energies, 2 runs (6 atoms, 108 k-points): 6 s (bands at 49 k-points) and 10 s (bands at 197 k-points) on 4 vCPUs (AMD EPYC).", "Together these used 4.9 vCPU-minutes."]}}